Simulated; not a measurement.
{"formula": "BaMg2P2", "space_group": "P-3m1", "property": "point defect", "of": {"defect": "C on P's site"}, "method": {"name": "r²SCAN+rVV10 supercell at one k-point, searched from several starting structures in PBEsol, corrected for its size, and set against HSE06's band edges", "program": "VASP 6.6.1, with our DFT code for the band edges and the permittivity, our DFT code for the search for higher spins, and pydefect 0.10.1 for the correction", "known_error": "Twenty-four acceptors' levels were 0.26 eV from measured ones on average, and mostly too deep; formation energies were 0.5 eV off for Schottky and Frenkel pairs, nearly all in halides, and a like calculation of neutral oxygen vacancies was 0.8 eV off."}, "notes": ["Charges from +3 to −1 were calculated, in a supercell of 50 atoms whose images lie 10.7 Å apart. There, at one mean-value k-point, away from Γ, VASP relaxed 17 defect structures with PBEsol, and then, with r²SCAN+rVV10, the best at each charge that the defect held. A relaxation stops, often at its first step in the second functional, once it is predicted to gain under 4 meV more in the first or 8 meV in the second, and that gain is counted. One that runs out of steps may have up to 50 meV left. The size correction (after Kumagai and Oba) uses a static permittivity of 13.3 to 15.6 by axis.", "The remaining notes are on the crystal's structure and ground state.", "The gap in r²SCAN+rVV10 is typically 20 to 30% too narrow, by our tests."], "values": {"host_band_gap_eV": 1.79, "stable_charges": [1, 0, -1], "transition_levels": [{"charges": "+1/0", "above_valence_band_eV": 0.22, "below_conduction_band_eV": 1.57}, {"charges": "0/-1", "above_valence_band_eV": 0.8, "below_conduction_band_eV": 0.99}], "formation_energy_with_fermi_level_at_valence_band_top_eV": {"+3": 2.35, "+2": 2.96, "+1": 2.26, "0": 2.48, "-1": 3.28}, "formation_energy_with_fermi_level_in_mid_gap_eV": 2.39, "growth_for_these_energies": {"favours_the_defect": "most", "chemical_potentials_from_elements_at_0_K_eV": {"C": -0.12, "P": -2.59}, "in_equilibrium_with": ["solid Ba₂MgP₂ from our own calculations", "solid BaC₆ from the Materials Project", "solid Ba₂Mg₁₇ from the Materials Project"]}, "unpaired_electrons": {"+1": 2, "0": 1, "-1": 0}, "capture_of_a_carrier": {"charge_before": 0, "captures": "electron", "zero_phonon_line_eV": 0.99, "relaxation_energy_eV": 0.37, "mean_phonon_energy_meV": 32, "huang_rhys_factor": 11.4, "classical_barrier_to_nonradiative_capture_eV": 0.26, "emission_peak_if_radiative_eV": 0.62, "emission_width_at_300_K_eV": 0.34}}, "structure": {"cell": {"a": 4.354, "c": 7.581}, "sites": [["Ba", "1a", 0, 0, 0], ["Mg", "2d", "1/3", "2/3", 0.3772], ["P", "2d", "1/3", "2/3", 0.7231]], "relaxed_in": "r²SCAN+rVV10", "starting_structure": "a calculated one from the Materials Project"}, "ground_state": {"method": "r²SCAN+rVV10", "program": "our DFT code", "energy_above_hull_meV_per_atom": 0, "magnetic_order": "none"}, "notes_on_the_results": {"notes": ["Aligned by the mean electrostatic potential, HSE06's valence-band top lies 0.28 eV below r²SCAN+rVV10's, and its conduction-band bottom 0.11 eV above r²SCAN+rVV10's, whose gap is 1.40 eV with the supercell's settings. Unless it is said below, a deep level stays put while those edges move, so its depth changes by that edge's shift.", "At a charge of −1, it has 4 Mg at 2.28 to 2.38 Å and 3 Ba at 3.22 to 3.26 Å, where P had 4 Mg at 2.63 Å and 3 Ba at 3.27 Å. At a charge of 0, with one unpaired electron and 68% of the atoms' spin on one C, it has 4 Mg at 2.32 to 2.38 Å and 3 Ba at 3.42 Å, where P had 4 Mg at 2.63 Å and 3 Ba at 3.27 Å. At a charge of +1, with two unpaired electrons and 68% of the atoms' spin on one C, it has 4 Mg at 2.35 to 2.50 Å and 1 Ba at 3.44 Å, where P had 4 Mg at 2.63 Å and 3 Ba at 3.27 Å (of which 2 Ba are now 3.50 to 3.60 Å away), and lies 0.3 Å off the site.", "Where a closed shell's last filled and first empty orbitals lay close in energy and were at least partly localised, our DFT code relaxed it in r²SCAN+rVV10 both without spin and as a triplet. For the charge of +3, where they lay 0.68 eV apart, the triplet was then relaxed in VASP too, and there it lies 0.36 eV lower than the closed shell, and so takes its place. No state with opposed spins and no net moment was sought.", "At a charge of 0 the defect can capture an electron from the conduction-band bottom, which frees 0.99 eV. The atoms then move, by 2.5 amu^½ Å in mass-weighted distance, and give 0.37 eV to phonons, so the emission peaks at 0.62 eV. Of that relaxation, 0.12 eV is the correction for the cell's size, mostly for the ions' polarisation beyond it. The motion and its forces are only those within the cell. By the forces that set off that motion, the phonons' mean energy is 32 meV, and so the Huang–Rhys factor is 11. That makes the band 0.26 eV wide at half its height in the cold, and 0.34 eV at 300 K. The two states' parabolas cross 0.26 eV up, which is the classical barrier to capture without light. Any error in HSE06's gap passes into these energies. Stiff modes rule the phonons' mean energy, so the Huang–Rhys factor is a lower bound. In our tests in GaN, this method's emission peaks were 0.15 to 0.9 eV too low.", "At a charge of +3 and +2, where it isn't stable, the last carriers may be the band's own, which only so small a cell holds near the defect. The level (+1/0) lies inside r²SCAN's own valence band, and would leave the gap if it moved with that edge to HSE06's. Each charge's spin was chosen at a k-point that splits degenerate levels, and in PBEsol unless another came close there or a triplet was run as above, so a higher one may be the true one. Only the nearest neighbours are listed, so longer bonds may be left out."]}, "run_times": {"this_property": ["Our DFT code, r²SCAN single point, 2 runs (5 atoms): 5 s (81 k-points) and 7 s (375 k-points) on 4 vCPUs (AMD EPYC).", "Our DFT code, r²SCAN single point with band energies, 4 runs (5 atoms): from 4 s (81 k-points, bands at 12 k-points) to 7 s (81 k-points, bands at 68 k-points) on 4 vCPUs (AMD EPYC), summing to 23 s.", "Our DFT code, HSE06 single point (5 atoms, 144 k-points): 18 s on 16 vCPUs (AMD EPYC).", "Our DFT code, r²SCAN DFPT Γ-point phonons, permittivity and Born charges with their ground state (5 atoms, 144 k-points, further k-points of its own for the field's response): 20 s on 16 vCPUs (AMD EPYC).", "pydefect, finite-size charge corrections, 29 runs: 2 to 3 s each on 4 vCPUs, summing to 61 s.", "Our DFT code, r²SCAN+rVV10 relaxation of a supercell's atoms, to compare its spins, 2 runs (50 atoms, 1 k-point): 69 s (3 steps) and 8.7 min (spin-polarised, 12 steps) on 4 vCPUs (Intel Xeon).", "Its runs, timed or not, include those on the perfect crystal, and any on an element, but not those behind its hull of competing phases."]}}